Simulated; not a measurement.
{"formula": "FeCrO2Cl2", "space_group": "Pmm2", "property": "one free layer's structure and bands, and the energy to peel it off the crystal", "method": {"name": "r²SCAN+U+rVV10 (U = 2.5 eV on Fe and 1 eV on Cr), with HSE06 for the gap that is marked so", "program": "dft", "known_error": "Layers with moments or a Hubbard U are all but untested against measurement, and in our tests of r²SCAN+rVV10 on others its exfoliation energies lay within the wide scatter of measurements for three crystals and 35% under the one measurement for a fourth, the gaps of 11 monolayers were on average a fifth narrower than tunnelling spectra give on a substrate (which itself narrows them), and the ionisation energies of three dichalcogenides were within 0.15 eV of the usual values on a substrate, so that with the narrow gaps their affinities came out 0.4 to 0.6 eV too large, while wide-gap BN's ionisation energy was 1.5 eV too small. Those tests were all without HSE06."}, "notes": ["The layer is polar, so its ionisation energies and affinities are for its lower face and then its upper one, by the heights in its structure.", "The layer's gap and levels depend on the Hubbard U, and on the program: in our tests on three such layers, two programs' gaps differed by 0.03 to 0.5 eV.", "The layer's values leave out spin–orbit coupling.", "The free layer keeps the order of spins that it has within the crystal, and no other was tried.", "The shortest contact between the crystal's layers is Cl–Cl.", "The layer was relaxed with about 14 Å of vacuum between its images, keeping its symmetry, and wasn't tested for distortions or unstable vibrations. Its cell is converged to about 0.3% by its stress, with any steps made between relaxations in fixed cells.", "The space group and the ground state are the bulk crystal's, as are the sizes of the errors in the later notes, though their warnings about the method hold for the layer too.", "The remaining notes are on the crystal's structure and ground state.", "In our tests on oxides, the gap in r²SCAN with a U missed measured ones by 0.5 eV on average, and was about as often too wide as too narrow.", "r²SCAN+U+rVV10 can choose the wrong magnetic order, or give one to a crystal that really has none."], "caution": "Some of these results are doubtful; see the notes after them.", "values": {"exfoliation_energy_meV_per_Å2": 14.9, "exfoliation_energy_meV_per_atom": 31, "layer_band_gap_eV": 1.62, "layer_gap_is_direct": true, "layer_least_direct_gap_within_one_spin_eV": 1.68, "layer_valence_top_at": "Γ", "layer_conduction_bottom_at": "Γ", "layer_band_gap_hse06_eV": 2.71, "layer_ionisation_energy_eV": [6.99, 7.03], "layer_electron_affinity_eV": [5.37, 5.41], "layer_step_in_vacuum_level_eV": 0.04, "layer_magnetic_order": "ferrimagnetic", "layer_net_moment_μB_per_formula_unit": 3.0, "layer_thickness_between_outermost_nuclei_Å": 5.14, "layer_strain_when_freed_percent": 0.0, "layer_spacing_in_the_crystal_Å": 7.77, "shortest_contact_between_layers_Å": 3.64}, "structure": {"free_layer": {"layer_group_in_its_standard_setting": "cmm2", "cell": {"a": 5.026, "b": 5.026, "gamma": 99.65}, "columns": ["element", "x", "y", "height_Å", "moment_within_its_sphere_μB"], "atoms": [["Fe", 0.0, 0.0, 0.831, -3.9], ["Fe", 0.5, 0.5, 0.847, 3.91], ["Cr", 0.0, 0.5, -0.89, 2.45], ["Cr", 0.5, 0.0, -0.89, 2.45], ["O", 0.2491, 0.2491, -0.443, 0.0], ["O", 0.7509, 0.7509, -0.443, 0.0], ["O", 0.2508, 0.7492, 0.346, -0.01], ["O", 0.7492, 0.2508, 0.346, -0.01], ["Cl", 0.2497, 0.7503, -2.568, -0.01], ["Cl", 0.7503, 0.2497, -2.568, -0.01], ["Cl", 0.2499, 0.2499, 2.568, 0.01], ["Cl", 0.7501, 0.7501, 2.568, 0.01]], "relaxed_in": "r²SCAN+U+rVV10 (U = 2.5 eV on Fe and 1 eV on Cr)"}, "bulk_crystal": {"cell": {"a": 3.242, "b": 3.84, "c": 7.769}, "sites": [["Fe", "1a", 0, 0, 0], ["Cr", "1d", 0.5, 0.5, 0.2223], ["O", "1b", 0, 0.5, 0.063], ["O", "1c", 0.5, 0, 0.165], ["Cl", "1b", 0, 0.5, 0.4379], ["Cl", "1c", 0.5, 0, 0.7775]], "relaxed_in": "r²SCAN+U+rVV10 (U = 2.5 eV on Fe and 1 eV on Cr)", "starting_structure": "a calculated one from the Open Quantum Materials Database"}}, "ground_state": {"method": "r²SCAN+U+rVV10", "program": "dft", "energy_above_hull_meV_per_atom": 28, "magnetic_order": "ferrimagnetic"}, "notes_on_the_results": {"notes": ["The edges of the layer's gap belong to opposite spins.", "Where the edges lie is less sure than the gap, since other valleys may come close.", "In HSE06, by the DFT code, at the same positions and without spin–orbit coupling or a dipole correction, the layer's gap is 2.71 eV. The crystal's gap in HSE06 is 2.71 eV."]}, "run_times": {"this_property": ["r²SCAN+U+rVV10 single point, 4 runs (24 atoms, spin-polarised): from 30 s (48 k-points) to 41 s (12 k-points, cell with vacuum) on 16 vCPUs (Intel Xeon), summing to 2.3 min.", "r²SCAN+U+rVV10 single point (12 atoms, 25 k-points, spin-polarised, cell with vacuum): 32 s on 4 vCPUs (Intel Xeon).", "r²SCAN+U+rVV10 relaxation in a fixed cell, 3 runs (24 atoms, 12 k-points, spin-polarised, cell with vacuum, 5 steps): 30 to 40 s each on 16 vCPUs (Intel Xeon), summing to 1.8 min.", "r²SCAN+U+rVV10 single point with band energies (12 atoms, 25 k-points, bands at 35 k-points, spin-polarised, cell with vacuum): 30 s on 16 vCPUs (Intel Xeon).", "r²SCAN+U+rVV10 single point with band energies (12 atoms, 25 k-points, bands at 4 k-points, spin-polarised, cell with vacuum): 47 s on 4 vCPUs (Intel Xeon).", "HSE06 single point with band energies (12 atoms, 16 k-points, bands at 1 k-point, spin-polarised, cell with vacuum): 52 s on 16 vCPUs (Intel Xeon).", "HSE06 single point (12 atoms, 32 k-points, spin-polarised): 41 s on 16 vCPUs (Intel Xeon).", "Together these used 1.7 vCPU-hours."]}}